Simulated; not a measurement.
{"material": "amorphous Sb₂₅Se₇₅", "nominal_atomic_percent": {"Sb": 25.0, "Se": 75.0}, "how_its_cells_were_made": "A learned potential (a NEP) cooled 6 melts of about 100 atoms (starting temperature 1200 K) at 0.7 to 2.1 K/ps, under 0.3 GPa, and another, PET-MAD, annealed them. VASP, in r²SCAN+rVV10 without spin, then relaxed each glass's atoms and volume at 0 K. The melts were cooled under a load, which was chosen to bring six trial glasses near their measured densities. So fast a quench leaves more disorder than a real glass has, and the composition may really crystallise or unmix.", "cell": "Number 5 of 6. One cell's values scatter about the glass's.", "atoms_in_the_cell": {"Sb": 24, "Se": 73}, "structure": {"method": "A learned potential's quench, last relaxed in r²SCAN+rVV10 by our DFT code.", "cubic_cell_side_angstrom": 14.283, "positions_angstrom": {"Sb": [[4.14, 1.7, 8.05], [9.88, 2.69, 7.63], [11.52, 1.66, 0.64], [14.04, 2.29, 7.8], [9.2, 8.1, 4.62], [4.08, 4.28, 1.26], [5.34, 8.19, 3.79], [2.25, 10.82, 3.86], [10.11, 11.61, 12.98], [1.85, 13.56, 6.42], [2.04, 7.33, 1.84], [8.11, 8.6, 13.9], [11.52, 2.35, 10.97], [4.99, 9.77, 11.0], [7.38, 11.46, 5.72], [11.46, 9.25, 10.28], [13.81, 5.6, 0.55], [6.96, 0.83, 5.34], [10.28, 13.78, 4.24], [1.16, 1.88, 14.11], [12.25, 5.65, 8.61], [4.88, 13.54, 0.37], [13.09, 8.24, 5.92], [13.87, 13.69, 2.74]], "Se": [[5.84, 10.13, 13.76], [9.25, 0.61, 11.59], [10.0, 5.57, 13.44], [5.0, 5.08, 8.71], [6.4, 11.37, 9.27], [12.43, 10.9, 12.01], [1.35, 4.41, 13.36], [1.62, 1.02, 9.75], [9.22, 1.86, 4.27], [8.67, 5.19, 7.1], [8.4, 13.6, 6.9], [6.91, 8.34, 6.07], [4.68, 1.17, 12.81], [8.81, 9.78, 11.63], [4.87, 10.77, 3.47], [0.84, 13.1, 9.41], [3.05, 7.94, 12.49], [0.43, 11.17, 0.21], [2.48, 10.6, 1.15], [1.51, 3.95, 6.6], [8.65, 4.51, 0.77], [4.53, 7.33, 1.14], [13.84, 2.37, 1.84], [7.58, 7.96, 2.49], [8.37, 0.85, 13.92], [4.31, 13.5, 7.3], [7.35, 2.96, 13.83], [7.78, 12.66, 2.97], [12.04, 3.91, 6.61], [5.66, 0.29, 10.81], [1.94, 8.2, 4.25], [12.56, 0.41, 12.97], [6.67, 7.04, 11.05], [3.8, 4.67, 10.6], [10.75, 7.89, 7.0], [9.69, 10.19, 0.84], [8.17, 10.2, 8.24], [12.01, 4.34, 13.36], [5.02, 6.13, 12.25], [3.74, 12.06, 11.72], [11.29, 7.78, 2.87], [8.42, 5.2, 4.82], [2.32, 13.53, 3.82], [9.63, 10.67, 4.65], [2.68, 9.52, 9.14], [13.66, 11.06, 3.61], [12.89, 0.29, 4.93], [12.54, 7.07, 11.38], [13.74, 7.75, 13.32], [11.22, 13.48, 1.74], [3.21, 1.7, 1.46], [6.03, 5.15, 4.64], [2.33, 4.96, 3.0], [11.86, 11.75, 7.69], [3.68, 6.48, 7.31], [6.56, 2.57, 7.17], [6.62, 0.28, 2.09], [11.58, 0.77, 8.96], [6.82, 12.26, 13.36], [1.92, 7.73, 10.46], [12.58, 6.3, 4.14], [0.13, 6.68, 7.55], [13.82, 3.85, 9.9], [4.54, 8.59, 7.73], [1.77, 10.92, 6.4], [5.98, 3.51, 2.98], [9.69, 4.08, 9.81], [7.53, 1.7, 10.4], [13.37, 10.09, 8.49], [10.04, 11.71, 9.12], [13.26, 9.88, 1.6], [1.43, 11.93, 11.39], [2.89, 2.2, 5.78]]}}, "density": {"method": "The volume that VASP's r²SCAN+rVV10 gave after the learned potential's quench.", "known_error": "It was about 4% under the measured density in 32 chalcogenide glasses and films.", "g_per_cm3": 4.95}, "thermal_conductivity": {"method": "Calculated by the harmonic theory of Allen and Feldman, in r²SCAN+rVV10 without spin, by our plane-wave PAW DFT code. That relaxed the cell's atoms again at its volume, to 0.003 eV/Å, and found its force constants by perturbation theory, at 300 eV and Γ. They were interpolated to 4×4×4 wavevectors. The long-ranged forces of the Born charges are left out in this cell, where the filled and empty levels at that k-point, which may be a defect's, lie within 0.5 eV, and the levels there are smeared by 0.05 eV. A mode's diffusivity sums its couplings to the others by the heat flux, and we gave that sum's delta function a Gaussian's standard deviation of 0.35 meV, which is four spacings of the lower half of the modes. The modes have Bose–Einstein statistics, and the structure is frozen at every temperature. Anharmonicity, the long free paths of sound waves, any electrons' heat and a film's interfaces are left out.", "known_error": "It usually reads low, and it failed its check on changes. For about 35 chalcogenide glasses and films at room temperature, it gave a median of about 0.75 of the measured value, and 0.6 to 1.15 for eight in ten. Most bulk selenides read about 0.7, as did Ge₂Sb₂Te₅, the best-measured film, while one laboratory's films and two Te-rich glasses mostly read high. It followed the changes among bulk Ge–Ga–Se glasses, but among like tellurides it did worse than assuming none. Other temperatures are unchecked, and many such glasses soften or crystallise below 600 K.", "at_300_k_w_per_m_k": 0.148, "along_x_y_and_z_at_300_k_w_per_m_k": [0.157, 0.141, 0.146], "by_temperature_w_per_m_k": {"100 K": 0.136, "150 K": 0.143, "200 K": 0.146, "250 K": 0.147, "300 K": 0.148, "400 K": 0.149, "500 K": 0.149, "600 K": 0.149}}, "notes_on_the_results": {"remarks": ["1 of the 6 melts showed Bragg peaks at first, and ended amorphous only when cooled again, faster."]}, "run_times": ["r²SCAN+rVV10 relaxation, perturbation theory and Allen–Feldman sums in our DFT code (97 atoms): 1,069 s on 16 vCPUs (AMD EPYC)."]}